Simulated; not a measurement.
{"formula": "NdPt3", "space_group": "Pm-3m", "property": "plasma frequency and Fermi velocity", "method": {"name": "r²SCAN", "program": "Our DFT code and BoltzTraP2 26.3.1", "known_error": "In our tests on 28 metals, its plasma frequencies missed the measured ones by 13% in the median and were mostly too high, most of all in the magnets Fe and FeSn, at 1.7 and 2.6 times the measured."}, "notes": ["BoltzTraP2 interpolated the bands from 280 irreducible k-points. The sums over the Fermi surface are at 300 K, without spin–orbit coupling. The plasma frequency is Drude's, unscreened. All electrons are taken to have one mean free path λ, which isn't calculated. Correlations that make electrons heavier are left out.", "The remaining notes are on the crystal's structure and ground state.", "A real form can lie above another if it is made at high pressure or temperature. DFT can also misrank two forms, as r²SCAN puts rutile above anatase, and hcp Co above bcc.", "Nd is calculated as trivalent, with its 4f electrons held in the core, so their moment and levels are left out. Its PAW file is pslibrary's, regenerated with an added f projector that was set by agreement with VASP.", "The ground state's values with spin–orbit coupling are our DFT code's without it, plus the changes that VASP finds in r²SCAN, since our DFT code can't add it with our PAW files that hold 4f electrons in the core."], "caution": "The crystal's structure or ground state is in some doubt; see the notes after the results.", "values": {"plasma_frequency_eV": 4.91, "rms_fermi_velocity_1e5_m_per_s": 5.09, "resistivity_times_mean_free_path_1e-16_ohm_m2": 12.2}, "structure": {"cell": {"a": 4.175}, "sites": [["Nd", "1a", 0, 0, 0], ["Pt", "3c", 0, 0.5, 0.5]], "relaxed_in": "r²SCAN", "starting_structure": "a measured one from the Crystallography Open Database"}, "ground_state": {"method": "r²SCAN", "program": "our DFT code", "energy_above_hull_meV_per_atom": 77, "magnetic_order_without_4f_moments": "none"}, "notes_on_the_results": {"notes": ["On their own k-mesh, these sums have 0.65 states per eV and atom at the Fermi level.", "The remaining notes are on the crystal's structure and ground state.", "Its volume ends 9% larger than in the measured structure from which it began, which is beyond the usual error.", "The crystal lies 77 meV per atom above another structure of this formula, one built by analogy with a form of NdNi₃, in space group R-3m."]}, "run_times": {"this_property": ["Our DFT code, r²SCAN single point with band energies, 5 runs (4 atoms, 686 k-points): from 7 s (bands at 110 k-points) to 10 s (bands at 320 k-points) on 4 vCPUs (AMD EPYC), summing to 44 s.", "BoltzTraP2, band interpolation and Boltzmann transport, 3 runs (4 atoms, 5 bands): from 7 s (280 irreducible k-points) to 11 s (56 irreducible k-points) on 4 vCPUs (AMD EPYC), summing to 28 s.", "Together these used 4.8 vCPU-minutes."]}}